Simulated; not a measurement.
{"material": "amorphous SiO₂/largely crystalline HfO₂ with an oxide layer of 50% Bi and 50% La", "family": "dipole layers between amorphous silica and largely crystalline hafnia", "design": {"dopant": "La", "codopant": "Bi", "share": 50}, "added_cations_1e14_per_cm2": {"Bi": 3.63, "La": 3.63}, "method": "Learned potentials made this structure. NEP89 quenched the two films, and PET-MAD relaxed them, and then, with every mass set to 25 u, melted the middle of the stack at 5000 K, held it at 3200 K for 4.5 ps, cooled it to 1400 K in 9 ps and then to 100 K, and relaxed it. r²SCAN at 500 eV (PAW, Γ point, dipole correction) then relaxed it for up to 12 steps, towards 0.12 eV/Å. Atoms tagged 0 stayed where the potentials put them, and those tagged 2 moved as one body. The undoped stacks' and crystalline oxides' values were calculated beforehand in the DFT code, with the same PAW files. A threshold shift is the vacuum step of a blank, which is the same stack with a layer of HfO₂, less this stack's.", "check_against_measurements": "This method missed its check: for six elements, differences between mean shifts were 0.32 V off, where 0.25 was allowed and predicting no change gives 0.44. That supports a large change's direction, and not its size. The other quantities are unchecked. No measured shift was compared for Bi.", "limits": "There is no silicon channel, gate metal or fixed charge, and the layer was put at the interface by hand. The potentials have no explicit long-range electrostatics. PET-MAD's energies favour large dipoles more than r²SCAN's do, so it probably exaggerates differences between layers. The slab's free faces can set its gap. The melt's height is fixed by an assumed volume for each oxide, which the added thickness mostly repeats.", "note": "This is one small glass. Its step scatters from glass to glass by 0.6 to 1.2 V, depending on the layer, so only the mean of many is a prediction. A state's shares are as the DFT code divides it among the atoms, and another division would give other shares.", "zero_of_the_shifts": "The blank only adds HfO₂ to HfO₂, which should shift nothing, yet its vacuum step lies 0.26 ± 0.05 V from that of the stack with no layer, for an unknown cause. So the zero of these shifts is unsure by about that much, and those from the blank were mostly more negative than the measured ones.", "threshold_shift_of_all_cells_V": {"mean": -0.727, "standard_error": 0.077, "cells": 128, "mean_from_the_stack_with_no_layer": -0.463}, "r2SCAN": {"vacuum_step_hafnia_less_silica_eV": 0.526, "slab_gap_eV": 2.649, "highest_filled_state_shares": {"O": 0.84, "Si": 0.0, "Hf": 0.04, "La": 0.01, "Bi": 0.11}, "lowest_empty_state_shares": {"O": 0.45, "Si": 0.04, "Hf": 0.01, "La": 0.01, "Bi": 0.5}, "threshold_shift_V": -1.878, "largest_force_left_eV_per_angstrom": 0.1, "dopants": {"Bi": {"effective_coordination_number": 4.07, "oxygen_bond_angstrom": 2.207, "share_of_its_oxygens_on_Si": 0.25, "share_of_its_oxygens_on_Hf": 0.81}, "La": {"effective_coordination_number": 5.64, "oxygen_bond_angstrom": 2.426, "share_of_its_oxygens_on_Si": 0.16, "share_of_its_oxygens_on_Hf": 0.84}}, "Si_O_Si_bridges": 44, "oxygens_on_one_Si": 8, "O_O_bonds": 0}, "structure_from_the_learned_potentials": {"cell_angstrom": [10.5, 10.5, 29.0], "elements": "O O O O Si O O Si O Si O Si O O O O O Si Si O O Si Si Si O Si O O O Si O O O Si Si O O O Si O Si O O Si O Si O O Si O O O O O Si O O O O O O Si O Si Si O O O Si O O Si O O Hf O O O O O Hf O Hf Hf O O O Hf Hf O Hf Hf O O Hf Hf O O O O O O O O O Hf O O Hf Hf O O O O O O O Hf O O O Hf Hf Hf O Hf Hf O O O Hf O O O Hf O O O Hf O Hf O Hf O La O O O La Bi O La O Bi La O O O O O Bi Bi O O", "tags": "11101010110011101010101001111111010100000111000000000001100111001111000111221212221211212222211111112212122121221211212111211122221221122111212211111111111111111111", "positions_angstrom": [[8.347, 4.298, 13.495], [7.554, 7.699, 9.82], [5.706, 4.503, 13.532], [5.884, 2.443, 5.345], [10.16, 0.772, 10.015], [0.564, 1.267, 5.26], [6.854, 2.912, 11.61], [8.22, 1.629, 8.145], [9.285, 6.105, 8.977], [2.845, 5.472, 10.253], [4.979, 0.571, 7.11], [3.121, 4.092, 7.528], [5.703, 0.597, 17.854], [0.137, 10.037, 9.06], [9.48, 6.689, 11.47], [8.508, 2.124, 5.105], [0.254, 1.138, 14.035], [9.2, 8.319, 5.722], [1.226, 8.873, 8.731], [8.0, 7.351, 5.116], [5.78, 1.034, 9.703], [5.835, 0.018, 8.363], [7.85, 6.92, 11.281], [1.862, 1.843, 8.622], [3.276, 1.653, 5.476], [3.995, 7.997, 8.864], [8.687, 1.444, 9.718], [3.265, 4.976, 8.809], [0.681, 7.774, 9.75], [3.045, 9.43, 14.284], [7.101, 5.505, 11.44], [4.74, 9.721, 14.174], [7.012, 6.582, 7.393], [10.41, 6.437, 10.121], [3.934, 6.487, 6.015], [2.806, 9.092, 9.112], [9.583, 1.3, 7.342], [5.411, 6.386, 5.32], [4.66, 1.943, 6.295], [0.157, 7.94, 5.073], [6.974, 6.236, 5.792], [10.474, 0.352, 11.542], [3.087, 1.996, 9.678], [6.984, 4.272, 12.583], [1.915, 0.639, 7.531], [9.534, 1.0, 5.738], [1.792, 3.168, 7.66], [2.84, 7.321, 5.156], [8.152, 7.243, 8.353], [7.395, 0.229, 7.957], [2.162, 9.77, 5.27], [4.149, 7.168, 7.456], [7.429, 4.682, 5.474], [3.195, 5.057, 6.24], [1.643, 8.293, 5.653], [4.484, 1.911, 11.823], [3.709, 6.931, 10.162], [9.048, 9.944, 5.471], [7.467, 2.858, 7.387], [7.377, 7.92, 12.498], [1.203, 5.482, 10.429], [5.987, 1.586, 11.254], [4.41, 3.12, 7.384], [1.981, 0.748, 5.885], [3.158, 2.594, 11.206], [0.606, 1.995, 9.59], [5.32, 9.023, 8.853], [1.915, 2.078, 12.127], [7.337, 3.072, 5.779], [9.196, 7.953, 7.325], [1.437, 8.235, 7.25], [1.066, 0.768, 12.702], [2.347, 3.475, 18.262], [0.475, 8.633, 20.221], [2.232, 0.548, 23.499], [0.48, 6.947, 23.923], [5.415, 3.499, 18.158], [2.236, 9.795, 21.915], [7.546, 8.707, 20.252], [5.733, 9.802, 21.911], [9.231, 0.549, 23.497], [5.733, 7.275, 22.112], [9.329, 10.061, 19.75], [5.732, 0.552, 23.496], [9.857, 9.188, 18.021], [2.251, 8.762, 18.231], [5.732, 2.025, 22.106], [1.912, 6.352, 15.436], [7.484, 8.389, 22.395], [7.483, 4.507, 23.868], [5.732, 5.802, 23.5], [0.484, 3.134, 22.397], [3.984, 4.506, 23.872], [0.554, 3.455, 20.237], [7.043, 7.239, 17.414], [0.553, 2.301, 18.536], [2.82, 7.825, 14.333], [3.919, 5.885, 19.63], [5.034, 6.545, 16.878], [0.281, 5.242, 14.931], [0.482, 4.504, 23.868], [9.233, 7.27, 22.102], [0.849, 2.33, 16.323], [7.486, 6.949, 23.922], [6.798, 5.988, 19.032], [7.483, 3.139, 22.394], [2.232, 7.268, 22.109], [7.181, 8.948, 16.12], [3.981, 8.387, 22.399], [0.478, 7.535, 18.187], [7.483, 9.757, 23.87], [0.481, 9.754, 23.866], [4.071, 0.618, 19.842], [2.233, 2.018, 22.107], [0.496, 0.747, 20.067], [3.949, 8.592, 20.239], [3.98, 6.947, 23.927], [5.839, 9.877, 19.762], [9.234, 2.021, 22.108], [3.179, 4.718, 15.243], [3.936, 3.328, 20.287], [3.858, 7.456, 18.397], [3.982, 3.138, 22.397], [3.921, 2.047, 18.376], [2.124, 0.92, 18.174], [2.223, 10.074, 19.804], [2.232, 5.798, 23.5], [5.732, 4.553, 21.913], [3.982, 1.698, 23.923], [3.984, 9.756, 23.872], [2.224, 4.701, 19.828], [7.481, 1.699, 23.921], [9.23, 9.798, 21.912], [2.213, 10.087, 12.977], [5.609, 4.6, 19.805], [9.233, 4.547, 21.911], [0.482, 1.696, 23.926], [0.777, 6.054, 19.545], [6.103, 0.083, 15.974], [5.595, 8.524, 18.267], [9.232, 5.8, 23.494], [7.464, 1.427, 15.704], [0.483, 8.384, 22.394], [2.235, 4.546, 21.916], [9.057, 6.705, 14.636], [6.576, 0.32, 12.114], [7.395, 5.929, 15.856], [2.587, 10.258, 15.559], [9.38, 3.091, 15.281], [5.551, 9.056, 12.236], [3.277, 4.241, 11.247], [0.414, 10.314, 16.29], [9.486, 3.629, 17.843], [5.392, 4.667, 15.749], [9.063, 5.17, 19.6], [7.35, 3.495, 20.207], [2.224, 6.439, 17.37], [4.196, 2.019, 16.276], [9.068, 6.775, 17.825], [7.507, 0.657, 19.778], [7.57, 2.189, 18.262], [2.599, 2.576, 15.083], [9.491, 1.053, 18.038], [0.41, 7.794, 15.905]]}, "structure_after_r2SCAN": {"cell_angstrom": [10.5, 10.5, 29.0], "elements": "O O O O Si O O Si O Si O Si O O O O O Si Si O O Si Si Si O Si O O O Si O O O Si Si O O O Si O Si O O Si O Si O O Si O O O O O Si O O O O O O Si O Si Si O O O Si O O Si O O Hf O O O O O Hf O Hf Hf O O O Hf Hf O Hf Hf O O Hf Hf O O O O O O O O O Hf O O Hf Hf O O O O O O O Hf O O O Hf Hf Hf O Hf Hf O O O Hf O O O Hf O O O Hf O Hf O Hf O La O O O La Bi O La O Bi La O O O O O Bi Bi O O", "tags": "11101010110011101010101001111111010100000111000000000001100111001111000111221212221211212222211111112212122121221211212111211122221221122111212211111111111111111111", "positions_angstrom": [[8.162, 4.43, 13.29], [7.614, 7.823, 9.775], [5.497, 4.663, 13.214], [5.884, 2.443, 5.345], [10.132, 0.745, 9.954], [0.564, 1.267, 5.26], [6.754, 3.052, 11.389], [8.22, 1.629, 8.145], [9.267, 6.095, 8.961], [2.838, 5.48, 10.244], [4.979, 0.571, 7.11], [3.121, 4.092, 7.528], [5.5, 1.045, 17.531], [0.101, 10.018, 8.985], [9.473, 6.711, 11.437], [8.508, 2.124, 5.105], [0.221, 1.161, 13.869], [9.2, 8.319, 5.722], [1.217, 8.869, 8.727], [8.0, 7.351, 5.116], [5.745, 1.051, 9.658], [5.835, 0.018, 8.363], [7.865, 7.001, 11.225], [1.862, 1.843, 8.622], [3.276, 1.653, 5.476], [3.984, 8.0, 8.863], [8.674, 1.463, 9.704], [3.254, 4.991, 8.795], [0.67, 7.768, 9.731], [3.083, 9.502, 14.034], [7.008, 5.65, 11.229], [4.74, 9.838, 13.847], [7.012, 6.582, 7.393], [10.398, 6.43, 10.107], [3.934, 6.487, 6.015], [2.795, 9.1, 9.107], [9.583, 1.3, 7.342], [5.411, 6.386, 5.32], [4.66, 1.943, 6.295], [0.157, 7.94, 5.073], [6.974, 6.236, 5.792], [10.435, 0.286, 11.454], [3.106, 2.007, 9.632], [6.83, 4.42, 12.368], [1.915, 0.639, 7.531], [9.534, 1.0, 5.738], [1.792, 3.168, 7.66], [2.84, 7.321, 5.156], [8.152, 7.243, 8.353], [7.395, 0.229, 7.957], [2.162, 9.77, 5.27], [4.149, 7.168, 7.456], [7.429, 4.682, 5.474], [3.195, 5.057, 6.24], [1.643, 8.293, 5.653], [4.464, 1.902, 11.793], [3.691, 6.939, 10.147], [9.048, 9.944, 5.471], [7.467, 2.858, 7.387], [7.443, 8.02, 12.434], [1.196, 5.48, 10.403], [5.973, 1.654, 11.19], [4.41, 3.12, 7.384], [1.981, 0.748, 5.885], [3.157, 2.598, 11.161], [0.592, 1.964, 9.557], [5.31, 9.025, 8.835], [1.85, 2.092, 11.971], [7.337, 3.072, 5.779], [9.196, 7.953, 7.325], [1.437, 8.235, 7.25], [1.038, 0.774, 12.563], [2.13, 3.883, 17.857], [0.237, 9.046, 19.806], [1.992, 0.957, 23.071], [0.24, 7.356, 23.495], [5.171, 3.942, 17.74], [1.995, 10.204, 21.487], [7.313, 9.112, 19.776], [5.493, 10.211, 21.483], [8.991, 0.958, 23.069], [5.492, 7.684, 21.684], [9.095, 10.481, 19.324], [5.492, 0.961, 23.068], [9.626, 9.582, 17.612], [1.987, 9.168, 17.831], [5.492, 2.434, 21.678], [1.792, 6.608, 15.206], [7.243, 8.798, 21.967], [7.243, 4.916, 23.44], [5.492, 6.211, 23.072], [0.244, 3.544, 21.969], [3.743, 4.915, 23.444], [0.324, 3.872, 19.806], [6.753, 7.683, 17.033], [0.333, 2.721, 18.13], [2.85, 7.907, 14.031], [3.7, 6.313, 19.299], [4.769, 6.912, 16.548], [0.184, 5.582, 14.643], [0.242, 4.914, 23.44], [8.993, 7.679, 21.674], [0.74, 2.701, 15.94], [7.245, 7.358, 23.494], [6.586, 6.416, 18.652], [7.243, 3.548, 21.966], [1.992, 7.677, 21.681], [6.938, 9.367, 15.786], [3.741, 8.796, 21.971], [0.235, 7.925, 17.861], [7.243, 10.166, 23.442], [0.241, 10.163, 23.438], [3.837, 1.036, 19.473], [1.992, 2.427, 21.679], [0.269, 1.157, 19.637], [3.699, 9.012, 19.823], [3.74, 7.356, 23.499], [5.616, 10.3, 19.359], [8.993, 2.43, 21.68], [3.053, 5.019, 14.998], [3.704, 3.745, 19.856], [3.612, 7.859, 18.036], [3.742, 3.547, 21.969], [3.705, 2.464, 18.016], [1.933, 1.317, 17.786], [2.006, 10.484, 19.421], [1.992, 6.207, 23.072], [5.492, 4.962, 21.485], [3.742, 2.107, 23.495], [3.744, 10.165, 23.444], [1.982, 5.148, 19.392], [7.241, 2.108, 23.493], [8.99, 10.207, 21.484], [2.19, 10.126, 12.775], [5.372, 5.035, 19.403], [8.993, 4.956, 21.483], [0.242, 2.105, 23.498], [0.472, 6.468, 19.231], [5.794, 0.459, 15.627], [5.308, 8.977, 17.841], [8.992, 6.21, 23.066], [7.11, 1.804, 15.279], [0.243, 8.793, 21.966], [1.994, 4.956, 21.488], [8.99, 7.107, 14.604], [6.645, 0.425, 12.022], [7.054, 6.397, 15.462], [2.776, 10.327, 15.349], [9.174, 3.264, 15.016], [5.636, 9.134, 12.051], [3.265, 4.239, 11.217], [0.575, 10.626, 16.066], [9.33, 4.051, 17.39], [5.278, 5.0, 15.462], [8.816, 5.538, 19.166], [7.103, 3.896, 19.78], [1.999, 6.725, 17.17], [4.004, 2.338, 15.904], [8.856, 7.167, 17.264], [7.294, 1.086, 19.414], [7.314, 2.56, 17.881], [2.461, 2.991, 14.704], [9.26, 1.486, 17.6], [0.383, 8.161, 15.597]]}, "run_times": ["melt and quench of 2 cells with the learned potential PET-MAD, 64 runs (164 atoms): 2,328 to 7,603 s each on 4 vCPUs (AMD EPYC, Intel Xeon).", "r²SCAN relaxation, 128 runs (164 atoms): 131 to 1,027 s each on 16 vCPUs (AMD EPYC, Intel Xeon).", "HSE06 single point, 4 runs (164 atoms): 417 to 1,067 s each on 16 vCPUs (AMD EPYC, Intel Xeon)."]}